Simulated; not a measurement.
{"formula": "Ti4AsPN2", "space_group": "P-6m2", "property": "plasma frequency and Fermi velocity", "method": {"name": "r²SCAN", "program": "The DFT code and BoltzTraP2 26.3.1", "known_error": "In our tests on 28 metals, its plasma frequencies missed the measured ones by 13% in the median and were mostly too high, most of all in the magnets Fe and FeSn, at 1.7 and 2.6 times the measured."}, "notes": ["BoltzTraP2 interpolated the bands from 425 irreducible k-points. The sums over the Fermi surface are at 300 K, without spin–orbit coupling. The plasma frequency is Drude's, unscreened. All electrons are taken to have one mean free path λ, which isn't calculated. Correlations that make electrons heavier are left out."], "values": {"plasma_frequency_eV": 2.87, "rms_fermi_velocity_1e5_m_per_s": 3.95, "resistivity_times_mean_free_path_1e-16_ohm_m2": 26.7, "lowest_plasma_frequency_eV": 2.86, "highest_plasma_frequency_eV": 2.9, "resistivity_times_mean_free_path_along_best_axis_1e-16_ohm_m2": 25.8, "resistivity_times_mean_free_path_along_worst_axis_1e-16_ohm_m2": 28.7}, "structure": {"cell": {"a": 3.174, "c": 11.442}, "sites": [["Ti", "2g", 0, 0, 0.352], ["Ti", "2h", "1/3", "2/3", 0.1597], ["As", "1a", 0, 0, 0], ["P", "1d", "1/3", "2/3", 0.5], ["N", "2i", "2/3", "1/3", 0.2543]], "relaxed_in": "r²SCAN", "starting_structure": "a calculated one from the Open Quantum Materials Database"}, "ground_state": {"method": "r²SCAN", "program": "dft", "energy_above_hull_meV_per_atom": 90, "magnetic_order": "none"}, "notes_on_the_results": {"notes": ["The plasma frequency is 2.86 eV in the ab plane and 2.90 along c, with a root mean square of 2.87. On their own k-mesh, these sums have 0.25 states per eV and atom at the Fermi level.", "The resistivity times λ is 25.8 × 10⁻¹⁶ Ω m² in the ab plane and 28.7 along c, with a harmonic mean of 26.7."]}, "run_times": {"this_property": ["r²SCAN single point with band energies, 2 runs (8 atoms, 576 k-points): 19 s (bands at 81 k-points) and 20 s (bands at 192 k-points) on 4 vCPUs (AMD EPYC).", "r²SCAN single point with band energies, 3 runs (8 atoms, 576 k-points): from 7 s (bands at 425 k-points) to 14 s (bands at 320 k-points) on 16 vCPUs (AMD EPYC), summing to 31 s.", "BoltzTraP2, band interpolation and Boltzmann transport, 3 runs (8 atoms, 9 bands): from 5 s (81 irreducible k-points) to 8 s (425 irreducible k-points) on 4 vCPUs (Intel Xeon), summing to 19 s.", "Together these used 12 vCPU-minutes."]}}